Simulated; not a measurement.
{"formula": "Y3Sc2Mg3", "space_group": "Immm", "property": "a calculation that gave no result", "of": {"calculation": "magnetocrystalline anisotropy", "settings": {"functional": "r2SCAN", "self-consistent": false}}, "method": {"name": "magnetocrystalline anisotropy, for the crystal as relaxed in r²SCAN", "program": "dft"}, "caution": "The crystal's structure or ground state is in some doubt; see the notes after the results.", "structure": {"cell": {"a": 3.698, "b": 5.369, "c": 21.814}, "sites": [["Y", "2a", 0, 0, 0], ["Y", "4j", 0.5, 0, 0.3715], ["Sc", "4i", 0, 0, 0.2371], ["Mg", "2c", 0.5, 0.5, 0], ["Mg", "4j", 0.5, 0, 0.1233]], "relaxed_in": "r²SCAN", "starting_structure": "a calculated one from the Alexandria database"}, "ground_state": {"method": "r²SCAN", "program": "dft", "energy_above_hull_meV_per_atom": 36, "magnetic_order": "ferrimagnetic", "kind_of_order_is_decided_in_this_method": false}, "notes_on_the_results": {"notes": ["The anisotropy is not settled, since the spins' response to spin–orbit coupling could not be solved.", "The remaining notes are on the crystal's structure and ground state.", "The magnetic order is undecided, since the lowest states are too close to rank with confidence. DFT often gives a metal weak moments that the real one lacks, so this one's may not be real."]}, "run_times": {"this_calculation": ["r²SCAN single point with force-theorem magnetic anisotropy, stopped by an error (16 atoms, 100 k-points, spin-polarised): 4.0 min on 16 vCPUs (Intel Xeon)."]}}